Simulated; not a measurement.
{"molecule": "CrO3", "what": "The cross section and rate for the ionisation of chromium trioxide by electrons, with its polarisability, in the gas", "formula": "CrO3", "about": "Each species is calculated as one molecule in vacuum, in its lowest form found. Molecules are chosen to fill series, and some have never been made.", "series": ["The ions of MO3, in the gas", "The ions of CrOₙ, in the gas"], "method": {"structure": "The lowest form found of the neutral, a singlet, from starts that the learned potential OrbMol-v2 proposed. It was relaxed in ωB97X-D3(BJ), in PySCF.", "cross_section": "The binary-encounter-Bethe (BEB) model of Kim and Rudd (Phys. Rev. A 50, 3954), a formula with no fitted constant, on the binding and kinetic energies of Hartree–Fock orbitals from PySCF 2.15.1. Those are in def2-TZVP. The level with the largest share (71%) of the orbital that ωB97X-D3(BJ)'s ion lacks is moved to ωB97M-V's vertical ionisation energy, as is any that lies above that, and the others keep Hartree–Fock's energies, which are often too deep. The rates depend strongly on those levels, so they're rougher than the peak. It's the total over all the ions that a collision gives, but leaves out excitation followed by autoionisation. Orbitals of like energies are listed together. Atoms beyond Ne have that basis uncontracted, and SBKJC core potentials, after Huo and Kim (Chem. Phys. Lett. 319, 576). Ionisation from those cores is left out.", "on_G₀W₀'s_levels": "The same sum, on ωB97X-D3(BJ)'s orbitals in that basis, with their binding energies from PySCF's G₀W₀ (density-fitted, by analytic continuation), and with no level moved. Each estimates a band of the photoelectron spectrum, without spin–orbit coupling, though beyond about 20 eV a real band often breaks up into satellites. Levels that DFT puts deeper than 40 eV only keep DFT's energies, and are marked so. A level's make-up is Löwdin's, in the free atoms' orbitals.", "dipole_and_polarisability": "ωB97M-V without its VV10 term, in PySCF, with all electrons in x2c-TZVPPall and diffuse functions. The polarisability is the electronic part alone, from the dipole in small static fields."}, "checks_against_measurements": ["On 1 measured peak cross section of a transition metal's compound, BEB on Hartree–Fock's levels is off by 0.30 Å² (2.0%), but that is too few to judge. BEB on G₀W₀'s levels is off by 9.7%.", "The rates, and the cross sections away from the peak, aren't checked.", "On 23 measured first photoelectron bands of transition metals' compounds (mostly closed shells), G₀W₀ is off by a mean of 0.25 eV (2.6%) and at most 0.7 eV, which passes the limit of 5% that was set beforehand. Their deeper levels aren't checked.", "On 16 measured polarisabilities (of hydrides, halides, three metallocenes and OsO4), ωB97M-V is off by a mean of 0.31 Å³ (3.6%), which passes the limit of 6% that was set beforehand, as do its trends. It had no case like this one, so this counts as unchecked."], "doubts": ["Some of these results are doubtful; see the notes after them."], "vertical_ionisation_energy_eV": {"ωB97M-V": 12.03, "PBE0-D3(BJ)": 11.87, "r²SCAN-D4": 11.65, "B2GP-PLYP-D3(BJ)": 15.43, "CCSD(T)": 12.59}, "Hartree–Fock_orbitals_[binding_eV,kinetic_eV,electrons]": [[13.5, 55.0, 2], [14.1, 66.8, 2, "moved to the ionisation energy"], [14.7, 66.7, 4], [16.7, 81.1, 6], [18.5, 81.1, 4], [35.2, 88.1, 4], [36.0, 81.4, 2], [69.0, 84.6, 6], [104.3, 46.6, 2], [561.8, 794.7, 6]], "BEB_cross_section_Å²": {"15 eV": 0.25, "20 eV": 1.33, "30 eV": 3.37, "50 eV": 5.45, "70 eV": 6.26, "100 eV": 6.6, "200 eV": 5.95, "500 eV": 3.89, "1000 eV": 2.46}, "its_peak": {"eV": 106, "Å²": 6.61}, "BEB_rate_coefficient_for_Maxwellian_electrons_m³_per_s": {"kT = 2 eV": {"value": 4e-17, "with_the_methods'_highest_and_lowest_ionisation_energies": [1.4e-17, 4.5e-17]}, "kT = 3 eV": {"value": 5.1e-16, "with_the_methods'_highest_and_lowest_ionisation_energies": [2.6e-16, 5.4e-16]}, "kT = 5 eV": {"value": 4.7e-15, "with_the_methods'_highest_and_lowest_ionisation_energies": [3.1e-15, 4.9e-15]}, "kT = 10 eV": {"value": 3.2e-14, "with_the_methods'_highest_and_lowest_ionisation_energies": [2.5e-14, 3.3e-14]}}, "on_G₀W₀'s_levels": {"G₀W₀_levels_[binding_eV,kinetic_eV,electrons,make-up]": [[11.9, 68.6, 2, "100% O 2p"], [12.6, 68.2, 4, "97% O 2p"], [13.0, 60.6, 2, "97% O 2p"], [14.8, 86.8, 6, "58% O 2p, 37% Cr 3d"], [15.8, 86.6, 4, "56% O 2p, 37% Cr 3d"], [29.1, 89.9, 4, "87% O 2s"], [29.8, 83.0, 2, "81% O 2s"], [58.3, 83.2, 6, "97% Cr 3p", "DFT's"], [88.2, 45.7, 2, "96% Cr 3s", "DFT's"], [524.6, 793.9, 6, "100% O 1s", "DFT's"]], "BEB_cross_section_Å²": {"12 eV": 0.00247, "15 eV": 0.504, "20 eV": 2.05, "30 eV": 4.32, "50 eV": 6.65, "70 eV": 7.51, "100 eV": 7.83, "200 eV": 6.97, "500 eV": 4.51, "1000 eV": 2.85}, "its_peak": {"eV": 102, "Å²": 7.83}, "BEB_rate_coefficient_for_Maxwellian_electrons_m³_per_s": {"kT = 2 eV": 7e-17, "kT = 3 eV": 8.2e-16, "kT = 5 eV": 6.9e-15, "kT = 10 eV": 4.3e-14}, "agreement": "Its first level, at 11.95 eV, is 1% below ωB97M-V's vertical ionisation energy. Its peak is 19% above that on Hartree–Fock's levels, and its rate at kT = 3 eV is 62% above theirs."}, "in_ωB97M-V": {"dipole_moment_D": 2.35, "mean_polarisability_Å³": 5.81}, "atoms_in_ωB97X-D3(BJ)_Å": "Cr 0.000 0.000 0.000; O 1.004 -0.849 -0.840; O 0.137 1.551 -0.097; O -0.430 -0.583 1.381", "notes_on_the_results": {"doubts": ["ωB97M-V is 0.56 eV from CCSD(T) for the vertical ionisation energy, so the main value is unsure.", "CCSD(T) is unsure, since its triples move it by 0.94 eV for the vertical ionisation energy.", "The double hybrid lies 3.40 eV outside the other functionals' range for the vertical ionisation energy. Either side may be wrong, as where one determinant describes a species badly.", "In ωB97M-V, CrO3⁺ at the neutral's structure is a mixture of spins (⟨S²⟩ is 0.90, against 0.75 for a pure doublet), and no energy is corrected for that.", "In B2GP-PLYP-D3(BJ), CrO3⁺ at the neutral's structure slid away from the electronic state that it started in."]}, "run_times": ["ωB97X-D3(BJ) relaxations of a neutral species, with its vibrations, and its single points in four functionals and with spin–orbit coupling, and its ions at that structure, its Hartree–Fock orbitals and its dipole in small fields, in PySCF (4 atoms): 217 s on 4 vCPUs (AMD EPYC).", "ωB97X-D3(BJ) single points of a neutral and its cation, with the neutral's Hartree–Fock orbitals and G0W0 levels, in PySCF (4 atoms): 40 s on 4 vCPUs (AMD EPYC)."]}